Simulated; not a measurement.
{"formula": "SrCaSn6", "space_group": "R-3m", "property": "Mössbauer parameters", "of": {"nucleus": "119Sn"}, "method": {"name": "r²SCAN", "program": "dft", "known_error": "In our tests its isomer shifts missed 27 measured ones by 0.12 mm/s on average, and its splittings were typically a quarter off, and too large for tin(II)."}, "notes": ["The parameters are for atoms at rest. Velocities are for the γ ray of 23.87 keV. The splitting has the sign of eQVzz, for the excited level's tabulated quadrupole moment Q of −132 mb (Stone, IAEA, INDC(NDS)-0833, 2021). A site's number counts its element's sites in the structure's order.", "The isomer shift is against CaSnO₃ or SnO₂, from the density at the nucleus by a straight line that is fitted to the measured shifts of 27 sites. How well it ranks similar crystals hasn't been tested.", "Spin–orbit coupling is left out, which can move the gradients at and beside Sn. In our tests it moved some heavy elements' by next to nothing, and Bi's in Bi₂Se₃ by over half.", "Where the asymmetry is near 1, the signs and Vzz's axis say little.", "The remaining notes are on the crystal's structure and ground state.", "r²SCAN puts grey tin, the reference for Sn, about 0.1 eV per atom too far below white tin, the metal (against the real difference in Mehl et al., arXiv:2010.07168). So a metal's formation energy can be about 0.1 eV too high for each Sn atom, as our fit to measured intermetallics also finds, with a wide scatter. That changes its energy above the hull only where elemental Sn is a competing phase."], "structure": {"cell": {"a": 6.802, "c": 34.374}, "sites": [["Sr", "6c", 0, 0, 0.2009], ["Ca", "6c", 0, 0, 0.3617], ["Sn", "18h", 0.1494, 0.8506, 0.954], ["Sn", "18h", 0.1547, 0.8453, 0.5489]], "relaxed_in": "r²SCAN", "starting_structure": "a calculated one, made by putting other elements into a structure from the Materials Project or the Crystallography Open Database and relaxing it with the learned potential PET-OMat"}, "values": {"sites": {"Sn1": {"isomer_shift_mm_per_s": 2.48, "quadrupole_splitting_mm_per_s": 0.24, "Vzz_1e21_V_per_m2": -2.62, "asymmetry": 0.82, "Vzz_axis": "towards a neighbouring Ca"}, "Sn2": {"isomer_shift_mm_per_s": 2.56, "quadrupole_splitting_mm_per_s": -1.1, "Vzz_1e21_V_per_m2": 12.9, "asymmetry": 0.4, "Vzz_axis": "at 42° to its shortest bond (to Sn)"}}, "mean_isomer_shift_mm_per_s": 2.52}, "ground_state": {"method": "r²SCAN", "program": "dft", "energy_above_hull_meV_per_atom": 73, "magnetic_order": "none"}, "notes_on_the_results": {"notes": ["At Sn1, a coarser mesh of k-points changes the quadrupole splitting by 0.02 mm/s.", "By Löwdin's projections, Sn1's valence shell holds 1.55 s and 2.58 p electrons, of which the p orbital along the axis of Vzz holds 0.89 electrons, and the two across it 0.85 each on average; Sn2's valence shell holds 1.53 s and 2.52 p electrons, of which the p orbital along the axis of Vzz holds 0.70 electrons, and the two across it 0.91 each on average. These counts move charge from anions to cations, so they compare only between sites with like neighbours, and to about 0.03 electron. In our tests such counts followed large changes of a gradient, but not always those of about 10%. In a few test crystals an s electron was worth about +3.6 mm/s of shift, and a p electron −0.4."]}, "run_times": {"this_property": ["r²SCAN single point with electric field gradients, 2 runs (16 atoms): 16 s (242 k-points) and 27 s (500 k-points) on 16 vCPUs (Intel Xeon).", "r²SCAN single point (16 atoms, 242 k-points): 24 s on 16 vCPUs (Intel Xeon).", "Together these used 18 vCPU-minutes."]}}